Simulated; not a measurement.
{"formula": "Nb2SnC", "space_group": "P6_3/mmc", "property": "relaxed structure and ground state", "method": {"name": "RPBE", "program": "dft", "in_general": "The crystal is relaxed with density functional theory in a plane-wave PAW code, using RPBE, a GGA functional, with spin. DFT starts from a learned potential's guess (PET-MAD or PET-OMat) where that lies near the starting structure, and from the starting structure too where the guess goes far. A few collinear magnetic orders are tried wherever a moment survives, and the relaxation keeps the starting symmetry unless such an order lowers it. All this is at 0 K, for perfectly ordered crystals, without zero-point energy, spin–orbit coupling, a Hubbard U or long-range dispersion forces."}, "structure": {"cell": {"a": 3.281, "c": 14}, "sites": [["Nb", "4f", "1/3", "2/3", 0.5817], ["Sn", "2c", "1/3", "2/3", 0.25], ["C", "2a", 0, 0, 0]], "relaxed_in": "RPBE", "starting_structure": "a calculated one from the Materials Project", "before_relaxation": {"space_group": "P6_3/mmc", "cell": {"a": 3.283, "c": 13.769}, "sites": [["Nb", "4f", "1/3", "2/3", 0.5833], ["Sn", "2c", "1/3", "2/3", 0.25], ["C", "2a", 0, 0, 0]]}}, "values": {"volume_Å3_per_atom": 16.31, "density_g_per_cm3": 8.05, "formation_energy_eV_per_atom": -0.413, "band_gap_eV": 0.0, "magnetic_order": "none"}, "notes_on_the_results": {"notes": ["Relaxed Nb₂SnC: space group P6_3/mmc, 8 atoms in the primitive cell, 16.31 Å³ per atom, 8.05 g/cm³", "Neighbours: Nb has 3 C at 2.21 Å, 9 Nb (3 at 2.97 and 6 at 3.28 Å) and 3 Sn at 3.02 Å. Sn has 6 Nb at 3.02 Å and 6 Sn at 3.28 Å [anticuboctahedron]. C has 6 Nb at 2.21 Å [CNb₆ octahedron, angles 84 to 96°].", "Formation energy: −0.413 eV per atom, from bcc Nb (space group Im-3m), grey Sn (space group Fd-3m) and graphite (space group P6_3/mmc).", "Magnetism: no moments. No lower state came from starting with parallel spins.", "Band gap (RPBE): none, so it is a metal. The density of states at the Fermi level, averaged over about 0.1 eV, is 0.45 per eV per atom."]}, "run_times": {"this_calculation": ["RPBE single point, 5 runs (8 atoms): from 3 s (98 k-points, spin-polarised) to 5 s (900 k-points) on 4 vCPUs (AMD EPYC), summing to 19 s.", "RPBE relaxation, 2 runs (8 atoms): 9 s (900 k-points, 4 steps) and 10 s (432 k-points, 5 steps) on 4 vCPUs.", "RPBE single point with band energies (8 atoms, 432 k-points, bands at 150 k-points): 7 s on 4 vCPUs (AMD EPYC).", "Together these used 3.0 vCPU-minutes."]}}